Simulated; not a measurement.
{"formula": "CrIrBe4", "space_group": "F-43m", "property": "Mössbauer parameters", "of": {"nucleus": "193Ir"}, "method": {"name": "r²SCAN", "program": "dft", "known_error": "In our tests its isomer shifts missed 7 measured ones by 0.12 mm/s on average, of a range of 2.5, but none was in an alloy."}, "notes": ["The parameters are for atoms at rest. They are calculated with harder PAW data than usual. Velocities are for the γ ray of 73 keV.", "The hyperfine field rests on the calculated magnetic order, leaves out its orbital and dipolar parts, which can be as large, and isn't given as a value. It has hardly been tested at this nucleus, and may be several times off.", "The isomer shift is against Ir metal, from the density at the nucleus by a straight line that is fitted to the measured shifts of 7 sites. So few sites make the known error itself unsure, and five of them are complex ions, which we calculated in salts of our own choice.", "The values leave out spin–orbit coupling.", "The remaining notes are on the crystal's structure and ground state.", "r²SCAN can give a metal moments that are too large, or that the real one lacks, and can choose the wrong order."], "values": {"sites": {"Ir": {"isomer_shift_mm_per_s": 0.19, "quadrupole_splitting_mm_per_s": 0, "contact_hyperfine_field_T": null}}}, "structure": {"cell": {"a": 6.116}, "sites": [["Cr", "4a", 0, 0, 0], ["Ir", "4c", 0.25, 0.25, 0.25], ["Be", "16e", 0.6249, 0.6249, 0.6249]], "relaxed_in": "r²SCAN", "starting_structure": "a calculated one from the Alexandria database"}, "ground_state": {"method": "r²SCAN", "program": "dft", "energy_above_hull_meV_per_atom": 0, "magnetic_order": "ferromagnetic"}, "notes_on_the_results": {"notes": ["At Ir the calculation gives a contact hyperfine field of −84.8 T, counted as positive along the crystal's net spin moment.", "By Löwdin's projections, Ir's d orbitals hold 7.81 electrons. These counts move charge from anions to cations, so they compare only between sites with like neighbours, and to about 0.03 electron."]}, "run_times": {"this_property": ["r²SCAN single point with electric field gradients, 2 runs (6 atoms, spin-polarised, 800 eV cutoff): 54 s (15×15×15 k-mesh) and 1.8 min (19×19×19 k-mesh) on 4 vCPUs (Intel Xeon).", "r²SCAN single point (6 atoms, 12×12×12 k-mesh, spin-polarised): 18 s on 4 vCPUs (Intel Xeon).", "Together these used 12 vCPU-minutes."]}}